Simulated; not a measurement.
{"conductor": "Mo (bcc)", "boundary": "Σ19 (116)[1-10] symmetric tilt boundary", "disorientation_deg": 26.5, "guest": "P", "series": ["The resistance that guests add to the Σ19 (116)[1-10] symmetric tilt boundary of Mo (bcc)", "The resistance that P adds to conductors' grain boundaries"], "method": "Landauer transmission at zero bias between two semi-infinite perfect crystals, from plane-wave PAW DFT in our DFT code, in r²SCAN, PBEsol and LAK (the meta-GGA of Lebeda, Aschebrock and Kümmel), all on one structure. The junction's potential comes from a slab of 97 atoms, with about 15 Å or more of each crystal, k-points that span 38 Å or more, a Gaussian smearing of 0.1 eV and no search for lower electronic states. Each crystal's potential comes from a bulk run of its own. The plane waves fade out smoothly around 450 eV in r²SCAN, 300 eV in PBEsol and 570 eV in LAK. The conductance per area, G, is averaged over the electrons' energies at 300 K, with the atoms at rest, and is summed over 810 inequivalent k-points in r²SCAN, which the program refined. With G₁ and G₂ the perfect crystals' ballistic conductances, the specific resistance is 1/G − (1/G₁ + 1/G₂)/2, a formula that takes the arriving electrons' directions to be randomised. 1 fΩ m² is 10⁻¹⁵ Ω m². Those sizes and methods are of the cell with 3.27 guests per nm². The clean boundary has the same cutoffs, in its own repeat.", "structure_found_by": "The clean boundary is flat, ordered and at 0 K. 2,052 trials on interatomic potentials, ranked by the learned potential PET-MAD, proposed its forms. r²SCAN relaxed the best in a periodic bicrystal, whose boundaries are about 14 Å apart, and this is the lowest that ended soundly, or the simplest that ties with it. It was then set between two perfect crystals at r²SCAN's lattice, which were held at the offset of that bicrystal's grains, and r²SCAN relaxed the 20 Å between them again, in a slab with about 7 Å or more of each. At 1.63 guests per nm², a learned potential proposed the guest's sites, r²SCAN relaxed 6 of them, and the lowest sound one was taken. Each denser cell starts from that site in a smaller repeat, with no new search, so it needn't be the lowest form at its coverage, and whether it would form wasn't calculated. Every cell was relaxed as a bicrystal with guests at one of its two boundaries, whose grains could part and slide, and then between perfect crystals as the clean one was. The guests are an ordered array, and not a random one. The dilute guest had no moment over 0.1 μB, so no cell has spin.", "tests": "On 15 ordered grain boundaries in 11 conductors, 25 Å of each crystal in the slab changed the resistance by at most 0.5%. Relaxing a region about 10 Å thicker around each of those boundaries changed its resistance by at most 2%. As a second code, SIESTA with TBtrans repeated 200 of our smaller ordered boundaries in PBEsol, on the same structures and by the same formula. Of those, 95 had a guest, and 183 were drawn at random. It gave no result on 2 more. Our DFT code's whole resistance differed from SIESTA's by a median 1.3%, and by at most 20%. In seven null tests, in which the guest was the host's own atom in a shaken supercell, the resistance came within 1.5% of the clean boundary's, and our margin for a real change is twice that. Without the refined run, what the guests add in the main method moved by a median 0.2% of the clean boundary's resistance, and by at most 3%, in 51 cells of 19 cases. A null test at copper's coherent twin was then 3.6% off, so without that run the margin is 7% at a boundary that reflects under a tenth.", "lab_check": "We found no usable measurement of what a known amount of an impurity adds to a boundary's resistance. On elemental metals' clean boundaries this method missed its lab check, as in earlier studies, since real polycrystals resisted up to several times as much.", "the_dilute_site": {"about": "In r²SCAN, PBEsol and RPBE, on r²SCAN's structures, scaled to each method's lattice, at a fixed length and at 0 K. A negative energy favours the boundary over the guest's lowest site in the bulk. In 20 tests, twice the area moved such an energy by about 0.04 eV on average (3 to 6% of the mean size), and by 0.2 eV at most. The lab check above isn't of these energies.", "sort": "in place of Mo", "distance_from_the_boundary's_plane_A": 0.54, "segregation_energy_eV": {"r²SCAN": -2.52, "PBEsol": -2.38, "RPBE": -2.32}}, "by_coverage": [{"guests_per_nm2": 1.63, "guests'_spacing_along_their_rows_and_between_those_A": [8.2, 7.5], "doubts": ["Some of these results are doubtful; see the notes after them."], "results": {"r²SCAN": {"specific_resistance_fOhm_m2": 0.903, "conductance_per_fOhm_m2": 0.5834, "perfect_crystal's_ballistic_conductance_per_fOhm_m2": 1.23, "percent_of_channels_reflected": 52.7, "program's_estimate_of_the_k_sum's_error_in_the_conductance_percent": 0.8}, "PBEsol": {"specific_resistance_fOhm_m2": 0.865, "conductance_per_fOhm_m2": 0.6054, "perfect_crystal's_ballistic_conductance_per_fOhm_m2": 1.27, "percent_of_channels_reflected": 52.4, "program's_estimate_of_the_k_sum's_error_in_the_conductance_percent": 0.8}, "LAK": {"specific_resistance_fOhm_m2": 0.947, "conductance_per_fOhm_m2": 0.5596, "perfect_crystal's_ballistic_conductance_per_fOhm_m2": 1.19, "percent_of_channels_reflected": 53.0, "program's_estimate_of_the_k_sum's_error_in_the_conductance_percent": 0.8}}, "clean_boundary's_specific_resistance_fOhm_m2": {"r²SCAN": 0.851, "PBEsol": 0.82, "LAK": 0.897}, "added_resistance_fOhm_m2": {"r²SCAN": 0.053, "PBEsol": 0.046, "LAK": 0.05}, "added_as_percent_of_the_clean": {"r²SCAN": 6, "PBEsol": 6, "LAK": 6}, "agreement": "All 3 methods with a value have it raise the resistance, by 6%.", "in_r²SCAN": {"guest's_neighbours_within_1.25_times_its_shortest_bonds_A": {"Mo": [2.47, 2.48, 2.48, 2.57, 2.57, 2.58, 2.58, 2.74, 2.75]}, "widening_over_the_clean_boundary_A": -0.15, "grains'_slide_from_the_start_A": 0.06, "largest_change_in_a_distance_under_3.5_A_from_the_start_A": 0.08, "guest's_Bader_charge_e": -1.2}, "notes_on_the_results": {"doubts": ["In r²SCAN and PBEsol and LAK this cell or the clean one lacks the second, refined self-consistent run, so their difference is less sure."]}}, {"guests_per_nm2": 3.27, "guests'_spacing_along_their_rows_and_between_those_A": [4.5, 6.9], "doubts": ["Some of these results are doubtful; see the notes after them."], "results": {"r²SCAN": {"specific_resistance_fOhm_m2": 1.02, "conductance_per_fOhm_m2": 0.5486, "perfect_crystal's_ballistic_conductance_per_fOhm_m2": 1.24, "percent_of_channels_reflected": 55.7, "program's_estimate_of_the_k_sum's_error_in_the_conductance_percent": 0.8}, "PBEsol": {"specific_resistance_fOhm_m2": 0.958, "conductance_per_fOhm_m2": 0.5739, "perfect_crystal's_ballistic_conductance_per_fOhm_m2": 1.27, "percent_of_channels_reflected": 55.0, "program's_estimate_of_the_k_sum's_error_in_the_conductance_percent": 0.8}, "LAK": {"specific_resistance_fOhm_m2": 1.08, "conductance_per_fOhm_m2": 0.5209, "perfect_crystal's_ballistic_conductance_per_fOhm_m2": 1.2, "percent_of_channels_reflected": 56.5, "program's_estimate_of_the_k_sum's_error_in_the_conductance_percent": 0.9}}, "clean_boundary's_specific_resistance_fOhm_m2": {"r²SCAN": 0.851, "PBEsol": 0.82, "LAK": 0.897}, "added_resistance_fOhm_m2": {"r²SCAN": 0.165, "PBEsol": 0.138, "LAK": 0.187}, "added_as_percent_of_the_clean": {"r²SCAN": 19, "PBEsol": 17, "LAK": 21}, "agreement": "All 3 methods with a value have it raise the resistance, by 17% to 21%.", "in_r²SCAN": {"guest's_neighbours_within_1.25_times_its_shortest_bonds_A": {"Mo": [2.47, 2.47, 2.48, 2.58, 2.58, 2.58, 2.58, 2.69, 2.69]}, "widening_over_the_clean_boundary_A": -0.3, "grains'_slide_from_the_start_A": 0.1, "largest_change_in_a_distance_under_3.5_A_from_the_start_A": 0.38, "guest's_Bader_charge_e": -1.18}, "notes_on_the_results": {"doubts": ["In r²SCAN and PBEsol and LAK this cell or the clean one lacks the second, refined self-consistent run, so their difference is less sure."]}}], "the_boundary": {"about": "In r²SCAN, for the clean boundary in the periodic bicrystal. A bond joins atoms within 3.8 Å. An atom is disturbed if its neighbours lie, as a root mean square, over a tenth of the shortest bond from their places in either grain.", "lattice_constants_A": [3.151, 3.151, 3.151], "energy_J_m2": 2.155, "excess_volume_A3_per_A2": 0.3, "repeat's_area_A2": 30.6, "the_boundary's_plane_is": "no mirror or glide plane", "disturbed_atoms_per_nm2": 32.7, "net_bonds_missing_per_nm2": 13.1, "shortest_distances_A": {"bicrystal": {"Mo–Mo": 2.55}, "bulk": {"Mo–Mo": 2.73}}}, "structure_at_3.27_guests_per_nm2": {"guest's_place_among_the_atoms_between_counted_from_0": 20, "repeat_in_the_plane_A": [[4.4559, 0.0, 0.0], [0.0, 6.867, 0.0]], "lower_crystal": {"fills_the_heights_below_A": 4.004, "vectors_A": [[-4.4559, 0.0, 0.0], [0.0, -6.867, 0.0], [2.2279, 2.1685, 0.5111]], "atoms_A": [["Mo", 3.343, 3.559, 6.816]]}, "atoms_between_A": [["Mo", 1.115, 6.452, 4.258], ["Mo", 3.343, 1.756, 4.768], ["Mo", 1.115, 3.925, 5.279], ["Mo", 3.343, 6.094, 5.799], ["Mo", 1.115, 1.393, 6.304], ["Mo", 3.343, 3.559, 6.82], ["Mo", 1.115, 5.73, 7.318], ["Mo", 3.343, 1.023, 7.853], ["Mo", 1.115, 3.201, 8.344], ["Mo", 3.343, 5.369, 8.867], ["Mo", 1.115, 0.667, 9.386], ["Mo", 3.343, 2.844, 9.877], ["Mo", 1.115, 5.043, 10.356], ["Mo", 3.343, 0.304, 10.953], ["Mo", 1.115, 2.454, 11.383], ["Mo", 3.343, 4.691, 11.882], ["Mo", 1.115, 6.845, 12.514], ["Mo", 3.343, 2.1, 12.945], ["Mo", 1.115, 4.298, 13.217], ["Mo", 3.342, 6.509, 14.492], ["P", 3.342, 4.029, 14.486], ["Mo", 1.115, 1.817, 14.489], ["Mo", 1.114, 4.301, 15.756], ["Mo", 3.342, 2.106, 16.031], ["Mo", 1.114, 6.847, 16.457], ["Mo", 3.342, 4.695, 17.091], ["Mo", 1.114, 2.46, 17.593], ["Mo", 3.342, 0.309, 18.019], ["Mo", 1.114, 5.048, 18.617], ["Mo", 3.342, 2.849, 19.099], ["Mo", 1.114, 0.677, 19.588], ["Mo", 3.342, 5.377, 20.11], ["Mo", 1.114, 3.21, 20.631], ["Mo", 3.342, 1.033, 21.118], ["Mo", 1.114, 5.739, 21.658], ["Mo", 3.342, 3.57, 22.153], ["Mo", 1.114, 1.403, 22.67], ["Mo", 3.342, 6.103, 23.18], ["Mo", 1.114, 3.93, 23.694]], "upper_crystal": {"fills_the_heights_above_A": 23.948, "vectors_A": [[4.4559, 0.0, 0.0], [0.0, 6.867, 0.0], [-2.2279, -2.1685, 0.5111]], "atoms_A": [["Mo", 1.114, 3.207, 20.625]]}}, "run_times": ["r²SCAN relaxation between two leads, in our DFT code (67 atoms): 13 s on one H200.", "r²SCAN relaxation of a bicrystal and its third vector, in our DFT code (108 atoms): 22 s on one H100.", "r²SCAN relaxation of a bicrystal and its third vector, in our DFT code (108 atoms): 139 s on 32 vCPUs (Intel Xeon).", "r²SCAN relaxation between two leads, in our DFT code, 2 runs (67 to 134 atoms): 18 to 20 s each on one H100.", "r²SCAN transmission in our DFT code, 2 runs (97 to 194 atoms): 96 to 176 s each on one H100.", "PBEsol transmission in our DFT code, 3 runs (97 to 194 atoms): 62 to 155 s each on one H100.", "LAK transmission in our DFT code, 2 runs (97 to 194 atoms): 142 to 240 s each on one H100.", "r²SCAN transmission in our DFT code (97 atoms): 1,720 s on 32 vCPUs (Intel Xeon).", "LAK transmission in our DFT code (97 atoms): 2,414 s on 32 vCPUs (Intel Xeon).", "r²SCAN relaxation of a bicrystal and its third vector, in our DFT code, 2 runs (54 atoms): 66 to 92 s each on 16 vCPUs (AMD EPYC)."]}